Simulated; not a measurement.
{"formula": "Zr2Fe2Co2GaAl", "space_group": "P-4m2", "property": "magnetic ground state among collinear orders", "method": {"name": "r²SCAN", "program": "dft", "known_error": "On metals of V to Ni other than oxides and halides in our tests, it told rightly whether a magnet has a net moment or is an antiferromagnet in 82 of 96, made strong magnets' net moments 14% too large on average, and gave moments to 13 of 22 that have no magnetic order. Its competing phases and elements may have used any of our builds. Put on one zero, their energies agreed within 0.13 meV per atom in nine of ten, but about one magnetic run in fifty ended in another state."}, "notes": ["The moments are spins alone, and a site's is that within a sphere whose radius is about 0.4 of its atom's shortest bond.", "r²SCAN puts the magnetic metals Cr, Fe and Co too low in energy beside many of their compounds, so one that has been made can seem unstable, most of all where that element is among its competing phases.", "Plain r²SCAN's moments in the antiferromagnetic metals that we tested were about right where the measured ones are large, but 1 to 2 μB too high where those are about 2 μB or less. Plain r²SCAN also gives moments, small or large, to many metals that have no magnetic order."], "caution": "Some of these results are doubtful; see the notes after them.", "values": {"magnetic_order": "antiferromagnetic", "kind_of_order_is_decided_in_this_method": true, "net_moment_μB_per_formula_unit": 0.0, "site_moments_μB": {"Fe": [2.22, -2.22], "Co": [1.21, -1.21]}, "list_of_orders": [{"order": "the ground state's order (spins opposed in all of the Co–Fe pairs at 2.94 Å, all at 3.03 Å and none at 3.09 Å)", "energy_meV_per_magnetic_atom": -126}, {"order": "spins opposed in none of the Co–Fe pairs at 2.94 Å, all at 3.03 Å and none at 3.09 Å", "energy_meV_per_magnetic_atom": -63}, {"order": "Co opposed to Fe (spins opposed in all of the Co–Fe pairs at 2.94 Å, all at 3.03 Å and all at 3.09 Å) (0.9 μB on Fe)", "energy_meV_per_magnetic_atom": -49}, {"order": "spins opposed in all of the Co–Fe pairs at 2.94 Å, none at 3.03 Å and none at 3.09 Å", "energy_meV_per_magnetic_atom": -21}, {"order": "parallel spins (1.0 μB on Co)", "energy_meV_per_magnetic_atom": 0}]}, "structure": {"cell": {"a": 4.373, "c": 5.97}, "sites": [["Zr", "1a", 0, 0, 0], ["Zr", "1c", 0.5, 0.5, 0.5], ["Fe", "2g", 0, 0.5, 0.2529], ["Co", "2g", 0, 0.5, 0.7451], ["Ga", "1b", 0.5, 0.5, 0], ["Al", "1d", 0, 0, 0.5]], "relaxed_in": "r²SCAN", "starting_structure": "a calculated one from the Open Quantum Materials Database"}, "ground_state": {"method": "r²SCAN", "program": "dft", "energy_above_hull_meV_per_atom": 157}, "notes_on_the_results": {"notes": ["By their coarse meshes of k-points, the list's energies can be several meV off.", "Spins are opposed in all of the Co–Fe pairs at 2.94 Å and in all at 3.03 Å. The spins form alternating (001) layers, 3.0 Å apart.", "This is the lowest state found from 14 collinear starts. The list's distances and energies, per Fe or Co atom, are from rougher runs with fewer k-points, on one structure close to the final one. With the two compared states relaxed and with the full k-points, this state lies 48 meV per Fe or Co atom below the state without moments. The list leaves out further states, from −7.2 up."]}}